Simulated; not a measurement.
{"formula": "ZnAlON", "space_group": "Pmc2_1", "property": "orbital make-up of the electronic states", "method": {"name": "r²SCAN, with Löwdin's projections of the states", "program": "our DFT code", "known_error": "In our tests on 61 crystals, our DFT code and VASP agreed within 0.05 eV on a centre and 1 point on a share nine times in ten, but another choice of orbitals often changes a share by 10 to 60% of itself, and typically moves a centre by 0.1 eV, or by 0.3 for an early metal's d and 0.7 for a metal's p."}, "notes": ["Our DFT code projects the states on free atoms' orbitals, made orthogonal by Löwdin's method, and our own script averages over energy, so counts and shares are approximate.", "A shell's centre is the mean energy of the middle 80% of its filled states, over all its element's atoms, and its marks are the means around their 10% and 90% points. Its count includes its share of the bonds, so a formally empty shell has one too.", "What a shell has below the lowest energy that is counted, as in the 2s bands of N, O and F, is left out, so its count can be short.", "In our tests against measurement (in arXiv:1505.05245 and arXiv:2007.11150), r²SCAN put the d states of Zn and Cd 1.6 to 3.2 eV too high.", "Energies are from the valence-band top, and states are counted down to −12 eV, or −17 for Zn 3d. A shell may have gaps between its marks, so its centre is a mean and needn't be a level. Weight in a distant band can pull a mark far out, and the centre too.", "The shares of the highest filled and the lowest empty state are means over any states that are degenerate with them. Those within 0.3 eV can differ, since a flatter band nearby can outweigh that state.", "The remaining notes are on the crystal's structure and ground state.", "The gap of an oxide of Zn, Cd, In or tetravalent Sn in r²SCAN is often half the real one."], "caution": "Some of these results are doubtful; see the notes after them.", "values": {"filled_shells": {"Zn 3d": {"electrons_per_atom": 10.0, "centre_eV": -5.8, "lower_mark_eV": -6.8, "upper_mark_eV": -3.8}, "Al 3p": {"electrons_per_atom": 0.8, "centre_eV": -4.92, "lower_mark_eV": -7.1, "upper_mark_eV": -2.1}, "O 2p": {"electrons_per_atom": 5.2, "centre_eV": -5.09, "lower_mark_eV": -7.0, "upper_mark_eV": -2.4}, "N 2p": {"electrons_per_atom": 4.8, "centre_eV": -2.97, "lower_mark_eV": -6.4, "upper_mark_eV": -1.0}}, "shares_within_0.3_eV_of_the_valence_band_top_percent": {"N 2p": 81, "Zn 3d": 13, "Al 3p": 1, "O 2p": 1, "the rest": 4}, "shares_within_0.3_eV_of_the_conduction_band_bottom_percent": {"N 2p": 7, "Al 3p": 5, "O 2p": 2, "Zn 3d": 1, "the rest": 85}, "shares_of_the_highest_filled_state_percent": {"N 2p": 84, "Zn 3d": 12, "the rest": 3}, "shares_of_the_lowest_empty_state_percent": {"N 2p": 4, "Al 3p": 4, "Zn 3d": 1, "the rest": 91}}, "structure": {"cell": {"a": 3.161, "b": 5.446, "c": 5.157}, "sites": [["Zn", "2a", 0, 0.1806, 0], ["Al", "2b", 0.5, 0.3437, 0.4848], ["O", "2a", 0, 0.1888, 0.5871], ["N", "2b", 0.5, 0.347, 0.1282]], "relaxed_in": "r²SCAN", "starting_structure": "a calculated one from the Open Quantum Materials Database"}, "ground_state": {"method": "r²SCAN", "program": "our DFT code", "energy_above_hull_meV_per_atom": 59, "magnetic_order": "none"}, "notes_on_the_results": {"notes": ["The rest of the states lies in shells that aren't named, such as most elements' outer s, or in no orbital, as between the atoms. At the conduction-band bottom it is so large that the named shells are a poor description. Most metals' empty p shells aren't projected on, so their neighbours' counts and shares take in part of that weight.", "The remaining notes are on the crystal's structure and ground state.", "The crystal lies 59 meV per atom above another structure of this formula, one from OQMD in space group Pmc2_1 too but with its atoms arranged differently."]}, "run_times": {"this_property": ["Our DFT code, r²SCAN single point with density of states (8 atoms, 200 k-points, 1,980-point k-mesh for the density of states): 12 s on 16 vCPUs (AMD EPYC)."]}}